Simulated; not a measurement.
{"formula": "Tl3ScF6", "space_group": "Fm-3m", "property": "elastic stiffness", "method": {"name": "r²SCAN, from the stresses under small strains with the atoms relaxed, at 0 K", "program": "dft", "known_error": "In our tests of r²SCAN on semiconductors and insulators without moments, the bulk modulus was typically 6% from the measured one (167 crystals), and the shear modulus 4%, mostly too high (57)."}, "notes": ["The values leave out spin–orbit coupling.", "The remaining notes are on the crystal's structure and ground state.", "The gap of a halide in r²SCAN is typically 25 to 35% too narrow, by our tests.", "With spin–orbit coupling a gap in r²SCAN is usually too narrow, so it needn't be nearer the real one than the gap without."], "caution": "Some of these results are doubtful; see the notes after them.", "values": {"bulk_modulus_GPa": null, "shear_modulus_GPa": null, "young_modulus_GPa": null, "poisson_ratio": null, "elastically_stable": null, "elastic_constants_GPa": null, "density_g_per_cm3": 6.57}, "structure": {"cell": {"a": 9.208}, "sites": [["Tl", "4a", 0, 0, 0], ["Tl", "8c", 0.25, 0.25, 0.25], ["Sc", "4b", 0.5, 0.5, 0.5], ["F", "24e", 0.282, 0, 0]], "relaxed_in": "r²SCAN", "starting_structure": "a calculated one from the Materials Cloud three-dimensional crystals database, as copied in the data set Massive Atomic Diversity"}, "ground_state": {"method": "r²SCAN", "program": "dft", "energy_above_hull_meV_per_atom": 51, "magnetic_order": "none"}, "notes_on_the_results": {"notes": ["A strain of about 1% moves atoms by up to 0.35 Å, and that cell ends about 5 meV per atom below the relaxed crystal. So the crystal is unstable, or only a small barrier keeps it from a lower structure, and there are no reliable elastic constants. Atoms of the site Tl2, counting that element's sites in the structure's order, move furthest, one of them roughly along b, under the strain ε₂ = +1%, ε₅ = −1.5%.", "A linear fit to the stresses all the same gives, in GPa, C₁₁ = 78.8, C₁₂ = 13.7, C₄₄ = −73.7 (atoms relaxed under strains of about 1%). By those the crystal would be mechanically unstable, but such a fit can't show that it is. These numbers may be far off, and don't count as results.", "That fit includes the lower structure's stress, so its numbers aren't this crystal's.", "The remaining notes are on the crystal's structure and ground state.", "The crystal lies 51 meV per atom above another structure of this formula, one from our own calculations in space group C2/c."]}, "run_times": {"this_property": ["r²SCAN relaxation in a fixed cell for the elastic constants, 2 runs (10 atoms, 5×5×5 k-mesh, 6 steps): 10 to 11 s each on 16 vCPUs (AMD EPYC)."]}}